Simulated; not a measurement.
{"formula": "Mg2GaAs", "space_group": "Cm", "property": "orbital make-up of the electronic states", "method": {"name": "r²SCAN, with Löwdin's projections of the states", "program": "our DFT code", "known_error": "In our tests on 61 crystals, our DFT code and VASP agreed within 0.05 eV on a centre and 1 point on a share nine times in ten, but another choice of orbitals often changes a share by 10 to 60% of itself, and typically moves a centre by 0.1 eV, or by 0.3 for an early metal's d and 0.7 for a metal's p."}, "notes": ["Our DFT code projects the states on free atoms' orbitals, made orthogonal by Löwdin's method, and our own script averages over energy, so counts and shares are approximate.", "A shell's centre is the mean energy of the middle 80% of its filled states, over all its element's atoms, and its marks are the means around their 10% and 90% points. Its count includes its share of the bonds, so a formally empty shell has one too.", "Energies are from the Fermi level, and states are counted down to −17 eV. A shell may have gaps between its marks, so its centre is a mean and needn't be a level. Weight in a distant band can pull a mark far out, and the centre too.", "Densities of states are of both spins, and are converged to about 5%, except beside narrow peaks and in dips. Those at the Fermi level are averaged over about 0.1 eV, so beside a steep edge they take in its tail.", "The rest of the states lies in shells that aren't named, such as most elements' outer s, or in no orbital, as between the atoms. Most metals' empty p shells aren't projected on, so their neighbours' counts and shares take in part of that weight."], "caution": "The crystal's structure or ground state is in some doubt; see the notes after the results.", "structure": {"cell": {"a": 7.334, "b": 4.262, "c": 11.444, "beta": 103.81}, "sites": [["Mg", "2a", 0, 0, 0], ["Mg", "2a", 0.1515, 0, 0.6011], ["Mg", "2a", 0.4076, 0, 0.2109], ["Mg", "2a", 0.5978, 0, 0.8269], ["Ga", "2a", 0.4194, 0, 0.4492], ["Ga", "2a", 0.7448, 0, 0.4321], ["As", "2a", 0.6982, 0, 0.086], ["As", "2a", 0.9071, 0, 0.7584]], "relaxed_in": "r²SCAN", "starting_structure": "a calculated one from the Alexandria database"}, "values": {"filled_shells": {"Ga 4s": {"electrons_per_atom": 1.1, "centre_eV": -6.99, "lower_mark_eV": -9.5, "upper_mark_eV": -2.9}, "Ga 4p": {"electrons_per_atom": 2.6, "centre_eV": -3.15, "lower_mark_eV": null, "upper_mark_eV": -0.9}, "As 4s": {"electrons_per_atom": 1.8, "centre_eV": -11.67, "lower_mark_eV": -12.2, "upper_mark_eV": -8.8}, "As 4p": {"electrons_per_atom": 5.0, "centre_eV": -3.53, "lower_mark_eV": -5.3, "upper_mark_eV": -1.9}}, "states_at_the_fermi_level_per_eV_per_atom": 0.097, "mean_states_per_eV_per_atom_in_ranges_from_the_fermi_level": {"−1.5 to 0 eV": 0.21, "−0.3 to 0 eV": 0.078, "0 to 0.3 eV": 0.12, "0 to 1.5 eV": 0.24}, "shares_at_the_fermi_level_percent": {"Ga 4p": 65, "As 4p": 6, "Ga 4s": 4, "As 4s": 2, "the rest": 24}, "states_at_the_fermi_level_per_eV_per_atom_of_its_element": {"Ga 4s": 0.014, "Ga 4p": 0.25, "As 4s": 0.008, "As 4p": 0.023}}, "ground_state": {"method": "r²SCAN", "program": "our DFT code", "energy_above_hull_meV_per_atom": 89, "magnetic_order": "none"}, "notes_on_the_results": {"notes": ["Part of Ga 4p lies far down, among the s bands, which pull its lower mark down to −7.6 eV, so that isn't given as a value.", "Within 1.5 eV of the Fermi level the density of states, per eV and atom and averaged over about 0.1 eV, is highest (0.53) at −1.25 eV. It stays above half of that from −1.53 to −0.98 eV, which reaches beyond those 1.5 eV. Within 1.5 eV of the Fermi level it is lowest (0.055) at −0.45 eV.", "The remaining notes are on the crystal's structure and ground state.", "The crystal's relaxation moved far from the starting structure."]}, "run_times": {"this_property": ["Our DFT code, r²SCAN single point with density of states (8 atoms, 10×10×10 k-mesh, 18×18×18 k-mesh for the density of states): 2.4 min on 16 vCPUs (AMD EPYC)."]}}